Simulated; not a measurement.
{"formula": "Ca2Pd4Ga3", "space_group": "Cmce", "property": "relaxed structure and formation energy", "method": {"name": "r²SCAN", "program": "dft", "known_error": "On alloys and other crystals with few anions or none in our tests, it missed measured formation enthalpies by 0.05 eV per atom and volumes by 1.5% on average. Its competing phases and elements may have used any of our builds. Put on one zero, their energies agreed within 0.13 meV per atom in nine of ten, but about one magnetic run in fifty ended in another state."}, "notes": ["A learned potential took the relaxation's first steps, and DFT finished it. No distortion of lower symmetry was looked for, except any that an order of spins or orbitals brings, so the crystal may be unstable against one.", "The hull is built from a list of measured and predicted phases of these elements, in the same method. Most of those were relaxed by a learned potential and then loosely by DFT, which in a few left the potential's cell as it was.", "In our tests the cohesive energies of 22 transition metals missed by 0.4 eV per atom on average, and a compound carries its elements' errors in proportion.", "The states at the Fermi level are averaged over about 0.1 eV.", "A label such as Pd1 counts that element's sites, in the structure's order.", "The formation energy is relative to fcc Ca, fcc Pd (ferromagnetic in r²SCAN, unlike the real metal; the moments lower that metal by about 10 meV per Pd atom) and α-Ga.", "Our list of phases has no other structure of this formula, so none was compared."], "structure": {"cell": {"a": 5.633, "b": 15.153, "c": 7.559}, "sites": [["Ca", "8f", 0, 0.1073, 0.4141], ["Pd", "8e", 0.25, 0.4363, 0.25], ["Pd", "8f", 0, 0.1816, 0.0178], ["Ga", "4a", 0, 0, 0], ["Ga", "8e", 0.25, 0.2688, 0.25]], "relaxed_in": "r²SCAN", "before_relaxation": {"source": "a calculated one from the Open Quantum Materials Database", "space_group": "Cmce", "cell": {"a": 5.722, "b": 15.22, "c": 7.631}, "sites": [["Ca", "8f", 0, 0.1077, 0.4149], ["Pd", "8e", 0.25, 0.4378, 0.25], ["Pd", "8f", 0, 0.1806, 0.0192], ["Ga", "4a", 0, 0, 0], ["Ga", "8e", 0.25, 0.2691, 0.25]]}}, "values": {"formation_energy_eV_per_atom": -0.797, "energy_above_hull_meV_per_atom": 5, "cohesive_energy_eV_per_atom": 4.03, "band_gap_eV": 0.0, "states_at_fermi_level_per_eV_per_atom": 0.38, "unenhanced_sommerfeld_coefficient_mJ_per_K2_per_mol_of_atoms": 0.89, "density_g_per_cm3": 7.36, "volume_Å3_per_atom": 17.92, "magnetic_order": "none", "dimensions_of_bonding": 3, "is_polar": false, "nearest_neighbours_Å": {"Pd–Ga": 2.54, "Ca–Pd": 2.98}, "neighbours": {"Ca": "8 Pd at 2.98 to 3.29 Å, 7 Ga at 3.08 to 3.53 Å and 3 Ca (1 at 3.50 and 2 at 3.75 Å)", "Pd1": "3 Ga (1 at 2.54 and 2 at 2.55 Å), 4 Pd (2 at 2.82 and 2 at 3.04 Å) and 4 Ca (2 at 2.98 and 2 at 3.20 Å)", "Pd2": "5 Ga (2 at 2.58, 2 at 2.61 and 1 at 2.75 Å), 2 Pd at 3.04 Å and 4 Ca (2 at 3.08, 1 at 3.20 and 1 at 3.29 Å)", "Ga1": "6 Pd (4 at 2.55 and 2 at 2.75 Å) and 6 Ca (4 at 3.32 and 2 at 3.53 Å) [icosahedron]", "Ga2": "5 Pd (1 at 2.54, 2 at 2.58 and 2 at 2.61 Å), 2 Ga at 2.82 Å and 4 Ca (2 at 3.08 and 2 at 3.46 Å)"}, "lowest_mixture_of_other_formulas": [{"formula": "CaPd3Ga2", "space_group": "Imma", "share_of_atoms": 0.667, "formation_energy_eV_per_atom": -0.818, "structure_is_from": "our own calculations"}, {"formula": "CaPdGa", "space_group": "Pnma", "share_of_atoms": 0.333, "formation_energy_eV_per_atom": -0.773, "structure_is_by_analogy": true}], "energy_above_that_mixture_meV_per_atom": 5}, "notes_on_the_results": {"notes": ["The relaxed crystal is itself among the listed phases, one from OQMD.", "No lower state came from starting with parallel spins."]}, "run_times": {"relaxation_and_ground_state": ["The learned potential PET-MAD, first guess at the structure, which DFT may not use (18 atoms): 12 s on 4 vCPUs (AMD EPYC).", "r²SCAN single point, 5 runs (18 atoms): from 30 s (120 k-points, light settings) to 47 s (320 k-points) on 4 vCPUs (Intel Xeon), summing to 3.2 min.", "r²SCAN relaxation (18 atoms, 120 k-points, 4 steps): 65 s on 4 vCPUs (Intel Xeon Platinum 8488C).", "r²SCAN single point with band energies (18 atoms, 160 k-points, bands at 134 k-points): 79 s on 4 vCPUs (Intel Xeon 6975P-C).", "Together these used 23 vCPU-minutes."]}}